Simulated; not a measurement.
{"formula": "GdIrSi3", "space_group": "I4mm", "property": "orbital make-up of the electronic states", "method": {"name": "r²SCAN, with Löwdin's projections of the states", "program": "our DFT code", "known_error": "In our tests on 61 crystals, our DFT code and VASP agreed within 0.05 eV on a centre and 1 point on a share nine times in ten, but another choice of orbitals often changes a share by 10 to 60% of itself, and typically moves a centre by 0.1 eV, or by 0.3 for an early metal's d and 0.7 for a metal's p."}, "notes": ["Our DFT code projects the states on free atoms' orbitals, made orthogonal by Löwdin's method, and our own script averages over energy, so counts and shares are approximate.", "A shell's centre is the mean energy of the middle 80% of its filled states, over all its element's atoms, and its marks are the means around their 10% and 90% points. Its count includes its share of the bonds, so a formally empty shell has one too.", "r²SCAN puts Gd's filled 4f states about 3 eV too high, and its empty ones too low.", "Energies are from the Fermi level, and states are counted down to −12 eV, or −17 for Gd 5d and Si 3p. A shell may have gaps between its marks, so its centre is a mean and needn't be a level. Weight in a distant band can pull a mark far out, and the centre too.", "Densities of states are of both spins, and are converged to about 5%, except beside narrow peaks and in dips. Those at the Fermi level are averaged over about 0.1 eV, so beside a steep edge they take in its tail.", "The rest of the states lies in shells that aren't named, such as most elements' outer s, or in no orbital, as between the atoms. Most metals' empty p shells aren't projected on, so their neighbours' counts and shares take in part of that weight.", "The d shell of Gd is wide enough to take in part of the neighbours' states, so its weight in the filled states and at the Fermi level can be too high.", "These states are calculated without spin–orbit coupling, which would split Gd 4f and Ir 5d.", "The remaining notes are on the crystal's structure and ground state.", "r²SCAN can choose the wrong magnetic order in a metal."], "values": {"filled_shells": {"Gd 5d": {"electrons_per_atom": 2.2, "centre_eV": -3.53, "lower_mark_eV": -9.0, "upper_mark_eV": -0.9}, "Gd 4f": {"electrons_per_atom": 7.1, "centre_eV": -5.54, "lower_mark_eV": -5.6, "upper_mark_eV": -5.4}, "Ir 5d": {"electrons_per_atom": 8.1, "centre_eV": -4.06, "lower_mark_eV": -6.4, "upper_mark_eV": -1.9}, "Si 3p": {"electrons_per_atom": 2.7, "centre_eV": -4.42, "lower_mark_eV": -9.0, "upper_mark_eV": -1.2}}, "states_at_the_fermi_level_per_eV_per_atom": 0.27, "mean_states_per_eV_per_atom_in_ranges_from_the_fermi_level": {"−1.5 to 0 eV": 0.32, "−0.3 to 0 eV": 0.27, "0 to 0.3 eV": 0.27, "0 to 1.5 eV": 0.61}, "shares_at_the_fermi_level_percent": {"Si 3p": 43, "Gd 5d": 17, "Ir 5d": 17, "Gd 4f": 6, "the rest": 17}, "states_at_the_fermi_level_per_eV_per_atom_of_its_element": {"Gd 5d": 0.23, "Gd 4f": 0.074, "Ir 5d": 0.23, "Si 3p": 0.19}}, "structure": {"cell": {"a": 4.189, "c": 9.799}, "sites": [["Gd", "2a", 0, 0, 0], ["Ir", "2a", 0, 0, 0.344], ["Si", "2a", 0, 0, 0.5821], ["Si", "4b", 0, 0.5, 0.2328]], "relaxed_in": "r²SCAN", "starting_structure": "a calculated one from the Materials Project"}, "ground_state": {"method": "r²SCAN", "program": "our DFT code", "energy_above_hull_meV_per_atom": 0, "magnetic_order": "antiferromagnetic"}, "notes_on_the_results": {"notes": ["Within 1.5 eV of the Fermi level the density of states, per eV and atom and averaged over about 0.1 eV, is highest (4.45) at the upper end of that range. Within 1.5 eV of the Fermi level it is lowest (0.23) at −0.30 eV."]}, "run_times": {"this_property": ["Our DFT code, r²SCAN single point with density of states (10 atoms, 324 k-points, 1,792-point k-mesh for the density of states, spin-polarised): 25 s on 16 vCPUs (AMD EPYC)."]}}